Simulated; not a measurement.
{"formula": "Sr2CoGe2O7", "space_group": "P-42_1m", "property": "piezoelectric response", "method": {"name": "r²SCAN+U (U = 2.3 eV on Co), from the Berry phases and stresses of strained cells, the Born charges and the vibrations at Γ, at 0 K, with those charges from Berry phases, and with the electronic permittivity in HSE06, in its magnetic order", "program": "dft", "known_error": "In our tests of r²SCAN on three crystals like wurtzite, d₃₃ was 2 to 20% from the measured one, and a soft crystal's coefficients, or those whose electrons' and atoms' parts largely cancel, can be much further off; none of those tests was on a magnet."}, "notes": ["Perturbation theory here doesn't take r²SCAN with spin, so the electronic permittivity, on which k² and g rest in part, is HSE06's. In our tests HSE06's electronic permittivity was 5% below the measured one in MnO, and 7 to 25% below PBEsol+U's in four oxides.", "The coefficients are the independent ones of one domain, in Voigt's notation, with x along a and y in the plane of a and b. e is for a held strain, and d for a free crystal.", "The remaining notes are on the crystal's structure and ground state.", "In our tests on oxides, the gap in r²SCAN with a U missed measured ones by 0.5 eV on average, and was about as often too wide as too narrow.", "r²SCAN+U can choose the wrong magnetic order, or give one to a crystal that really has none."], "structure": {"cell": {"a": 8.183, "c": 5.328}, "sites": [["Sr", "4e", 0.1653, 0.6653, 0.4933], ["Co", "2a", 0, 0, 0], ["Ge", "4e", 0.3574, 0.8574, 0.0496], ["O", "2c", 0, 0.5, 0.8181], ["O", "4e", 0.3616, 0.8616, 0.7263], ["O", "8f", 0.0815, 0.1798, 0.7909]], "relaxed_in": "r²SCAN+U (U = 2.3 eV on Co)", "starting_structure": "a measured one from the Crystallography Open Database"}, "values": {"largest_longitudinal_e_C_per_m2": 0.08, "largest_longitudinal_d_pC_per_N": 1.5, "largest_shear_d_pC_per_N": 4.2, "size_of_hydrostatic_d_pC_per_N": 0.0, "largest_longitudinal_g_mV_m_per_N": 18.2, "largest_thickness_coupling_k2_percent": 0.1, "largest_shear_thickness_coupling_k2_percent": 0.6, "largest_clamped_film_e31f_C_per_m2": 0.15, "largest_harvesting_figure_GPa": 0.3, "e_C_per_m2": {"e14": 0.13, "e36": -0.04}, "d_pC_per_N": {"d14": 4.2, "d36": -0.8}, "elastic_constants_GPa": {"C11": 132, "C12": 74.5, "C13": 54.1, "C33": 139, "C44": 30.5, "C66": 44.1}}, "ground_state": {"method": "r²SCAN+U", "program": "dft", "energy_above_hull_meV_per_atom": 0, "magnetic_order": "antiferromagnetic"}, "notes_on_the_results": {"notes": ["The longitudinal e is largest in size along (x, y, z) = (0.58, 0.58, 0.58), at +0.08 C/m². Of that, +0.09 comes from the electrons with the atoms held, and −0.01 from the atoms' shifts.", "A plate's most nearly longitudinal thickness vibration has a coupling k² of up to 0.1%, with the plate's normal along (x, y, z) = (0.54, 0.54, 0.64). Along it, the static permittivity with the cell held is 8.9, and the stiffness against stretching is 130 GPa. A shear thickness vibration's k² is up to 0.6%, with the normal along the lattice's [110]. Its motion is along (x, y, z) = (0.00, 0.00, 1.00), with an e of 0.13 C/m² in size and a stiffness at zero field of 30.5 GPa. The static permittivity along that normal is 10.0.", "In a film that its substrate holds in the plane, the transverse coefficient e₃₁,f, which is the charge on its faces for a stretch in the plane, is up to 0.15 C/m² in size, with the film's normal along (x, y, z) = (0.59, 0.59, 0.55). With that normal, e₃₁,f is −0.15 C/m² for a stretch along (x, y, z) = (−0.39, −0.39, 0.83), against −0.02 for one across that. Of the −0.15, −0.10 comes from the electrons with the atoms held, and −0.05 from the atoms' shifts. The harvesting figure e₃₁,f²/ε is up to 0.3 GPa, with the normal along (x, y, z) = (0.57, 0.57, 0.58), where the film's relative permittivity is 9.1.", "In size, the largest longitudinal d is 1.5 pC/N, along (x, y, z) = (0.58, 0.58, 0.58). The largest voltage coefficient g of a plate with electrodes on its faces, which is d over the free crystal's permittivity, both along its normal, is 18.2 mV m/N, along (x, y, z) = (0.56, 0.56, 0.62). The largest shear coefficient of any cut is 4.2 pC/N in size, with the field along a, and the shear in the plane normal to the field. The crystal isn't polar, so an equal pressure on all sides gives no polarisation.", "For comparison, the crystal was relaxed again and calculated wholly in PBEsol, with a U of 3.32 eV on Co. Its volume there is 1.1% smaller. That gives a largest longitudinal e of 0.12 C/m² and d of 2.2 pC/N. That relaxation, and any run in PBEsol with phonons or Berry phases, count in this record's times, but not in its values."]}, "run_times": {"this_property": ["r²SCAN+U finite-difference Γ-point phonons with their ground state (24 atoms, 48 k-points, spin-polarised): 31 min on 16 vCPUs (AMD EPYC).", "r²SCAN+U single point with Berry-phase polarisation, 28 runs (24 atoms, spin-polarised): from 85 s (45 k-points) to 3.6 min (96 k-points) on 16 vCPUs, summing to 77 min.", "r²SCAN+U single point with Berry-phase polarisation (24 atoms, 45 k-points, spin-polarised): 2.9 min on 4 vCPUs (AMD EPYC).", "HSE06 single point (24 atoms, 16 k-points, spin-polarised): 3.2 min on 16 vCPUs (AMD EPYC).", "HSE06 DFPT permittivity and Born charges with their ground state (24 atoms, 16 k-points, spin-polarised): 14 min on 32 vCPUs (AMD EPYC).", "PBEsol+U single point, 4 runs (24 atoms, spin-polarised): from 13 s (16 k-points, light settings) to 25 s (24 k-points) on 4 vCPUs (AMD EPYC), summing to 73 s.", "PBEsol+U single point (24 atoms, 175 k-points, spin-polarised): 28 s on 16 vCPUs (AMD EPYC).", "PBEsol+U search for the lowest filling of the orbitals, 2 runs (24 atoms, 8 k-points, spin-polarised, light settings): 13 to 40 s each on 4 vCPUs (AMD EPYC).", "PBEsol+U relaxation (24 atoms, 24 k-points, spin-polarised, 6 steps): 17 s on 16 vCPUs (AMD EPYC).", "PBEsol+U single point with band energies, 2 runs (24 atoms, 175 k-points, spin-polarised): 22 s (bands at 15 k-points) and 32 s (bands at 43 k-points) on 16 vCPUs (AMD EPYC).", "PBEsol+U DFPT Γ-point phonons, permittivity and Born charges with their ground state (24 atoms, 48 k-points, 96-point k-mesh for the field's response in a reduced basis, spin-polarised): 29 min on 16 vCPUs (AMD EPYC).", "PBEsol+U single point with Berry-phase polarisation, 3 runs (24 atoms, 45 k-points, spin-polarised): 2.0 to 3.2 min each on 4 vCPUs (AMD EPYC), summing to 8.4 min.", "PBEsol+U single point with Berry-phase polarisation, 2 runs (24 atoms, 45 k-points, spin-polarised): 84 to 99 s each on 16 vCPUs (AMD EPYC).", "Together these used 47 vCPU-hours."]}}